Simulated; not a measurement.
{"formula": "NaNd2IrO6", "space_group": "P2_1/c", "property": "surface energy and band edges", "of": {"face": "(0 0 1)", "terminations": ["NdO, with NdO at 0.15 Å beneath it as cut", "2 O, with NaIr at 0.46 Å beneath it as cut"]}, "method": {"name": "r²SCAN on a slab, with HSE06 for the band edges that are marked so", "program": "our DFT code", "known_error": "Magnets with a gap are untested, and on ten faces of other crystals ionisation energies were on average 0.8 eV too low in r²SCAN and 0.4 eV off in HSE06, and up to 1.7 and 1.1 too low."}, "notes": ["The slab was started in the crystal's magnetic order, and no other was tried at the face.", "The moments are sizes, for each element's outermost atoms, however deep those lie. Each is within a sphere whose radius is about 0.4 of its atom's shortest bond, so a change in that bond at the face changes the value by that alone.", "The cut breaks 18.5 Nd–O (2.37 to 2.89 Å), 3.1 Ir–O (1.99 Å) and 3.1 Na–O (2.23 Å) bonds per nm², for the two new faces together.", "The slab's two sides differ, so its energy and stress are their means, and any pair of numbers is in the order of the terminations.", "The slab's atoms weren't shaken in DFT, so any distortion that orders the orbitals at the face may have been missed. In our tests with a U on six faces whose ions have a choice of orbitals, shaking lowered two surface energies, by 12 and 23%.", "The band edges leave out the 4f levels of Nd, which may really lie in the gap and set the ionisation energy or the affinity.", "Spin–orbit coupling is left out, which can narrow the gap, and move a band edge by tenths of an eV if that has Ir character.", "The slab is bare and stoichiometric. A learned potential (PET-OMat) chose its cut and starting positions, from which r²SCAN relaxed it, with its middle held. A reconstruction may have been missed.", "The remaining notes are on the crystal's structure and ground state.", "Nd is calculated as trivalent, with its 4f electrons held in the core, so their moment and levels are left out. Its PAW file is pslibrary's, regenerated with an added f projector that was set by agreement with VASP.", "r²SCAN can choose the wrong magnetic order, or give one to a crystal that really has none."], "caution": "Some of these results are doubtful; see the notes after them.", "values": {"mean_surface_energy_J_per_m2": 1.41, "ionisation_energy_eV": [3.39, 4.96], "electron_affinity_eV": [3.04, 4.61], "ionisation_energy_hse06_eV": [4.28, 5.79], "electron_affinity_hse06_eV": [2.68, 4.2], "mean_tensile_surface_stress_averaged_over_directions_N_per_m": 0.2, "outer_atoms_move_out_from_slab_middle_A": [{"O": 0.13, "Nd": -0.34}, {"O": {"least": -0.36, "greatest": 0.81}}], "moment_within_spheres_of_topmost_atoms_μB": [{"Ir": 0.46}, {"Ir": 0.29}], "their_moment_within_spheres_in_the_crystal_μB": [{"Ir": 0.83}, {"Ir": 0.83}]}, "structure": {"cell": {"a": 5.498, "b": 5.908, "c": 9.518, "beta": 123.13}, "sites": [["Na", "2a", 0, 0, 0], ["Nd", "4e", 0.2245, 0.0736, 0.7441], ["Ir", "2d", 0.5, 0, 0.5], ["O", "4e", 0.1493, 0.1753, 0.4468], ["O", "4e", 0.279, 0.722, 0.438], ["O", "4e", 0.3776, 0.0452, 0.2629]], "relaxed_in": "r²SCAN", "starting_structure": "a measured one from the Crystallography Open Database", "slab": {"atoms": 120, "thickness_A": 23.9, "surface_cell": {"a": 5.5, "b": 11.82, "gamma": 90.0}}}, "ground_state": {"method": "r²SCAN", "program": "our DFT code", "energy_above_hull_meV_per_atom": 0, "magnetic_order_without_4f_moments": "antiferromagnetic"}, "notes_on_the_results": {"notes": ["Relaxing moves O atoms by up to 1.2 Å, so the values are of a face that has rearranged, and may no longer end as it was cut.", "Another cut of this face gives 1.49 J/m², as the mean of its two sides.", "The remaining notes are on the crystal's structure and ground state.", "Without a U, the gap in r²SCAN of a compound with moments on an open d shell can be several times too narrow.", "The ground state leaves out spin–orbit coupling, which is strong on Ir, and can change or remove the moments, and with them the order and any gap.", "By the formula's charges, its Ir has four 5d electrons, and in an octahedron spin–orbit coupling usually leaves such an ion with no moment (J = 0). So the real crystal may well have no moments on Ir, and no order of them. In our tests K₂OsBr₆ and Ba₂YIrO₆ kept their moments even with the coupling, though both are really non-magnetic (Warzanowski et al., doi:10.1103/PhysRevB.108.125120, 2023; and Hammerath et al., arXiv:1707.06027, 2017)."]}, "run_times": {"this_property": ["The learned potential PET-OMat, first guess at the structure, which DFT may not use (40 atoms): 11 s on 4 vCPUs (AMD EPYC).", "The learned potential PET-OMat, screening and relaxations of candidate slabs, 4 runs: from 2.3 min (at most 96 atoms, 1 face) to 25 min (at most 200 atoms, 10 faces) on 16 vCPUs (AMD EPYC), summing to 40 min.", "Our DFT code, r²SCAN relaxation in a fixed cell, 9 runs (spin-polarised, cell with vacuum): from 2.2 min (40 atoms, 15 k-points, 7 steps) to 12 min (160 atoms, 4 k-points, 9 steps) on 16 vCPUs (AMD EPYC), summing to 61 min.", "Our DFT code, r²SCAN relaxation in a fixed cell (240 atoms, 4 k-points, spin-polarised, cell with vacuum, 7 steps): 9.4 min on 32 vCPUs (AMD EPYC).", "Our DFT code, r²SCAN single point, 21 runs (spin-polarised): from 43 s (40 atoms, 9 k-points, cell with vacuum) to 18 min (120 atoms, 18 k-points, cell with vacuum) on 16 vCPUs (AMD EPYC), summing to 1.8 h.", "Our DFT code, r²SCAN single point, 2 runs (120 atoms, 50 k-points, spin-polarised, cell with vacuum): 15 to 21 min each on 32 vCPUs (AMD EPYC).", "Our DFT code, r²SCAN single point with band energies, 7 runs (spin-polarised): from 28 s (40 atoms, 18 k-points, bands at 1 k-point) to 29 min (240 atoms, 6 k-points, bands at 14 k-points, cell with vacuum) on 16 vCPUs (AMD EPYC), summing to 72 min.", "Our DFT code, HSE06 single point with band energies (40 atoms, 18 k-points, bands at 3 k-points, spin-polarised): 13 min on 32 vCPUs (AMD EPYC).", "Our DFT code, HSE06 single point, 3 runs (80 atoms, spin-polarised, cell with vacuum): from 99 min (6 k-points) to 2.2 h (4 k-points) on 32 vCPUs (AMD EPYC), summing to 5.9 h.", "Our DFT code, HSE06 single point (40 atoms, 9 k-points, spin-polarised, cell with vacuum): 42 min on 16 vCPUs (AMD EPYC).", "Together these used 305 vCPU-hours.", "These runs were for 5 cuts of its faces together."]}}